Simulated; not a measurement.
{"title": "Rh dissolved in Nb", "series": ["Guests in Nb, between the sites", "Guests in Nb, on the host's site", "Rh in elemental metals, between the sites", "Rh in elemental metals, on the host's site"], "method": "Plane-wave PAW DFT in our DFT code, in a neutral periodic cell of the ideal crystal, of fixed size, at 0 K, with no zero-point energy or spin–orbit coupling. The learned potential PET-OMat-S 1.0 proposed starting structures, and gives none of the values. r²SCAN relaxed them with quicker settings: a 2×2×2 k-mesh, a smearing of 0.2 eV, coarser grids, larger cores for a host's late metals, and plane waves that fade out around 390 eV. r²SCAN's energies are single points at those structures, on a 5×5×5 mesh (interpolated from a coarser one) with that cutoff at 450 eV and a search for lower electronic and magnetic states, and are extrapolated from a smearing of 0.1 eV to none. PBEsol, RPBE and optB86b-vdW gave single points on the coarse mesh, with spin only where r²SCAN has moments and with those structures stretched to each one's own lattice, and take r²SCAN's correction for the mesh.", "definitions": "A solution energy is that of putting one guest atom in the crystal, and is positive where that costs energy. The guest comes from face-centred cubic Rh. A removed host atom joins the host. A relaxation volume is by how much the defect would swell a free crystal, from the cell's pressure. The strain energy is roughly what that swelling would take off the solution energy, and hasn't been taken off. A route's highest saddle includes the making of any vacancy, and so is its activation energy in equilibrium, along its easiest direction. Routes and sites that aren't listed aren't compared, and may be lower.", "known_errors": "These solution energies haven't been checked against measurements. Fast diffusers' activation energies in Ti and Zr were on average 24% off the measured ones. That misses our mark for the values. In metals, solutes' activation energies by vacancies were on average 6% off the measured ones, and their differences 74%. That misses our mark for the differences. In tests, a final mesh 1.6 times as dense moved 9 solution energies by 0.03 eV on average (0.9% of their size, and 0.06 eV at most). Cells of twice the size moved 15 solution energies by 0.05 eV on average (1.4% of their size, and 0.19 eV at most). VASP in our DFT code's place moved 9 solution energies by 0.01 eV on average (0.3% of their size, and 0.03 eV at most).", "host": {"name": "Nb", "structure": "body-centred cubic", "space_group": "Im-3m (229)", "r²SCAN lattice constants, Å": [3.304, 3.304, 3.304], "r²SCAN bulk modulus, GPa": 175, "supercell": "108 sites, at least 14.02 Å from their images"}, "sites": {"on the Nb site": {"solution energy, eV": {"r²SCAN": -1.38, "PBEsol": -1.29, "RPBE": -1.26, "optB86b-vdW": -1.29}, "agreement": "r²SCAN, PBEsol, RPBE and optB86b-vdW put it from -1.38 to -1.26 eV, a spread of 9% of r²SCAN's value.", "in r²SCAN": {"guest's nearest atoms' distances, Å": {"Nb": [2.83, 2.83, 2.83, 2.83, 2.83, 2.83, 2.83, 2.84, 3.29, 3.3, 3.3, 3.3, 3.3, 3.3]}, "guest's Bader charge, e": -1.51, "guest's Bader volume, Å³": 21.3, "guest's moment, μB": 0.0, "relaxation volume, Å³": -5.3, "those distances in the perfect crystal, Å": {"Nb": [2.86, 2.86, 2.86, 2.86, 2.86, 2.86, 2.86, 2.86, 3.3, 3.3, 3.3, 3.3, 3.3, 3.3]}, "guest's distance from the site, Å": 0.0, "largest move of a host atom, Å": 0.03, "strain energy of the fixed cell, eV": 0.01, "atoms around the guest (x y z from it, Å)": "Nb -1.63 -1.63 1.63; Nb 1.63 1.63 1.64; Nb 1.64 1.63 -1.63; Nb 1.63 -1.64 -1.63; Nb -1.63 1.63 1.64; Nb -1.64 -1.63 -1.63; Nb -1.64 1.64 -1.64; Nb 1.64 -1.64 1.64; Nb 0.00 3.29 0.00; Nb 3.30 0.00 0.00; Nb 0.00 0.00 -3.30; Nb -3.30 0.00 0.00; Nb 0.00 0.00 3.30; Nb 0.00 -3.30 0.00"}}, "added, as an interstitial": {"solution energy, eV": {"r²SCAN": 1.85, "PBEsol": 2.32, "RPBE": 2.0, "optB86b-vdW": 2.22}, "agreement": "r²SCAN, PBEsol, RPBE and optB86b-vdW put it from 1.85 to 2.32 eV, a spread of 25% of r²SCAN's value.", "in r²SCAN": {"form": "The guest lies off the sites, 1.29 Å from the nearest. Empty or shared site: Nb (1.3 Å from the guest). An atom of Nb lies off the sites, 2.32 Å from the guest.", "guest's nearest atoms' distances, Å": {"Nb": [2.32, 2.43, 2.46, 2.68, 2.68]}, "guest's Bader charge, e": -1.51, "guest's Bader volume, Å³": 19.7, "guest's moment, μB": 0.0, "relaxation volume, Å³": 23.1, "atoms around the guest (x y z from it, Å)": "Nb 1.65 0.09 -1.64; Nb -0.98 -2.00 0.98; Nb -0.95 2.06 0.96; Nb -2.52 0.04 -0.89; Nb 0.89 0.04 2.52; Nb -0.70 -1.59 -2.53; Nb 2.55 -1.60 0.70; Nb 2.54 1.68 0.70; Nb -0.70 1.69 -2.54; Nb -2.41 0.05 2.41; Nb 0.91 -3.24 -0.90", "strain energy of the fixed cell, eV": 0.15}}}, "compared": {"lowest of these sites": {"r²SCAN": "Nb site", "PBEsol": "Nb site", "RPBE": "Nb site", "optB86b-vdW": "Nb site"}, "each route's highest saddle over the guest on its lowest site, eV": {"as an interstitial": {"r²SCAN": 3.33, "PBEsol": 3.73, "RPBE": 3.37, "optB86b-vdW": 3.62}, "by vacancies": {"r²SCAN": 4.17, "PBEsol": 4.25, "RPBE": 3.84, "optB86b-vdW": 4.13}}, "lowest of these routes": {"r²SCAN": "as an interstitial", "PBEsol": "as an interstitial", "RPBE": "as an interstitial", "optB86b-vdW": "as an interstitial"}}, "run_times": ["r²SCAN relaxation of the perfect supercell, in our DFT code (108 atoms): 98 s on 16 vCPUs (AMD EPYC).", "r²SCAN single points at the full cutoff, on the fine mesh with a search for lower electronic states, and on the coarse mesh, in our DFT code (108 atoms): 847 s on 16 vCPUs (AMD EPYC).", "single points in PBEsol, RPBE, optB86b-vdW, in our DFT code (108 atoms): 233 s on 8 vCPUs (AMD EPYC).", "relaxations of a reference crystal or molecule in each functional, in our DFT code, 4 runs (1 atoms): 4 to 12 s each on 8 vCPUs (AMD EPYC).", "a search for single sites' forms with the learned potential PET-OMat-S 1.0, which only proposes structures (108 atoms): 84 s on 4 vCPUs (AMD EPYC).", "r²SCAN relaxations of one site, in our DFT code (108 atoms): 302 s on 8 vCPUs (Intel Xeon 6975P-C).", "r²SCAN single points at the full cutoff, on the fine mesh with a search for lower electronic states, and on the coarse mesh, in our DFT code, 3 runs (108 to 109 atoms): 41 to 49 s each on one H100.", "single points in PBEsol, RPBE, optB86b-vdW, in our DFT code, 2 runs (108 to 109 atoms): 15 to 19 s each on one H100.", "a search for forms and paths with the learned potential PET-OMat-S 1.0, which only proposes structures (109 atoms): 392 s on 8 vCPUs (AMD EPYC).", "a stretch of the search for the lowest path, which is many r²SCAN relaxations and elastic bands, in our DFT code (109 atoms): 165 s on one H100."]}